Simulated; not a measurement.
{"formula": "Sr2MgZn3Sn4", "space_group": "P-4m2", "property": "Bader charges", "method": {"name": "r²SCAN, with Bader's analysis of the density", "program": "our DFT code", "known_error": "In our tests on over 100 crystals, our DFT code's and VASP's mean charges of an element differed by 0.01 e in the median, and by about 0.3 e at most, in perchlorates, where our DFT code's match a calculation with all the electrons."}, "notes": ["Sites are numbered by element in the order of the structure's list, and are given only where an element's atoms differ by 0.05 e or more.", "A Bader charge is not an oxidation state: in a salt it's usually smaller, and in an alloy it also counts how the atoms share the space.", "Our own script averages the atoms' charges, and gives any maximum of the density on a bond between two like atoms of a non-metal or metalloid to those atoms.", "Electrons between the atoms, as in an electride, count as an atom's unless the density has a maximum there.", "The values leave out spin–orbit coupling."], "values": {"mean_charges_e": {"Sr": 1.41, "Mg": 1.5, "Zn": -0.15, "Sn": -0.97}, "charges_of_unlike_sites_e": {"Zn1": -0.09, "Zn2": -0.18, "Sn1": -0.44, "Sn2": -0.43, "Sn3": -1.5}, "mean_basin_volumes_Å3": {"Sr": 21.0, "Mg": 7.5, "Zn": 20.3, "Sn": 35.2}}, "structure": {"cell": {"a": 4.658, "c": 11.586}, "sites": [["Sr", "2g", 0, 0.5, 0.255], ["Mg", "1a", 0, 0, 0], ["Zn", "1b", 0.5, 0.5, 0], ["Zn", "2g", 0, 0.5, 0.6339], ["Sn", "1c", 0.5, 0.5, 0.5], ["Sn", "1d", 0, 0, 0.5], ["Sn", "2g", 0, 0.5, 0.8597]], "relaxed_in": "r²SCAN", "starting_structure": "a calculated one from the Alexandria database"}, "ground_state": {"method": "r²SCAN", "program": "our DFT code", "energy_above_hull_meV_per_atom": 7, "magnetic_order": "none"}, "run_times": {"this_property": ["Our DFT code, r²SCAN single point with Bader charges (10 atoms, 384 k-points): 43 s on 4 vCPUs (AMD EPYC)."]}}